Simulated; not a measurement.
{"formula": "Cs2ReCl6", "space_group": "Fm-3m", "property": "effective masses", "method": {"name": "r²SCAN+rVV10 without spin–orbit coupling or phonons, as the bare bands' conductivity masses, averaged over each edge's carriers at 300 K", "program": "The DFT code and BoltzTraP2 26.3.1", "known_error": "We have no test on magnets or on bands as narrow as its holes', whose masses depend strongly on the functional, and whose real carriers often hop as small polarons."}, "notes": ["The distance to the next band is the least at one k-point, among the states within 0.1 eV of the edge.", "The masses are averaged over magnetic domains.", "Spin–orbit coupling on its heavy atoms can change the masses markedly.", "The moments are held in their order, which a real crystal may have lost at 300 K. Another order, even of nearly the same energy, can halve or double a heavy mass.", "The remaining notes are on the crystal's structure and ground state.", "Without a U, the gap in r²SCAN+rVV10 of a compound with moments on an open d shell can be several times too narrow.", "The magnetic orders were compared without spin–orbit coupling, which is strong on Re, and can change which is lowest.", "r²SCAN+rVV10 can choose the wrong magnetic order, or give one to a crystal that really has none."], "structure": {"cell": {"a": 10.168}, "sites": [["Cs", "8c", 0.25, 0.25, 0.25], ["Re", "4a", 0, 0, 0], ["Cl", "24e", 0.233, 0, 0]], "relaxed_in": "r²SCAN+rVV10", "starting_structure": "a measured one from the Crystallography Open Database"}, "values": {"electron_mass_mₑ": 2.7, "electron_density_of_states_mass_mₑ": 3.4, "effective_density_of_conduction_states_at_300_K_per_cm3": 1.6e+20, "distance_to_the_next_conduction_band_of_its_spin_eV": 0.09, "hole_mass_mₑ": 3.0, "hole_density_of_states_mass_mₑ": 3.9, "effective_density_of_valence_states_at_300_K_per_cm3": 1.9e+20, "distance_to_the_next_valence_band_of_its_spin_eV": 0.1}, "ground_state": {"method": "r²SCAN+rVV10", "program": "dft", "energy_above_hull_meV_per_atom": 0, "magnetic_order": "antiferromagnetic"}, "notes_on_the_results": {"notes": ["The magnetic cell is twice as large as the crystal's primitive cell. That folds the bands, so the next band can be the same one, brought from another wavevector."]}, "run_times": {"this_property": ["r²SCAN+rVV10 single point with band energies, 6 runs (18 atoms, 108 k-points, spin-polarised): from 9 s (bands at 1 k-point) to 66 s (bands at 320 k-points) on 16 vCPUs, summing to 3.2 min.", "BoltzTraP2, band interpolation and Boltzmann transport (18 atoms, 12 bands, 244 irreducible k-points): 3 s on 4 vCPUs (AMD EPYC).", "Together these used 52 vCPU-minutes."]}}